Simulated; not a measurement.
{"series": "Nb through sheets with a six-atom hole (one ring) whose 6 rim atoms each carry one H", "what_changes": "the sheet", "about": "These values are gathered from the members' own records, and the series may have further members that aren't given here. A pair of members is compared in the methods that have both. The methods disagree on it if two put it in opposite orders, each by more than any stated margin, and it's otherwise too close to tell if one is within that margin. Signs are counted likewise. A percentage is null where the mean size is within the margin. Agreement between methods doesn't show that they're right.", "quantities": [{"quantity": "the barrier for one neutral atom to pass through, from where it lands on the upper face (0 where it falls into the opening; a low one can hide a deep trap, as it leaves out the energy to get away), in eV", "methods_and_checks": ["Plane-wave PAW DFT in our DFT code, on a neutral, free-standing sheet. r²SCAN+rVV10 (in TaS₂ and NbS₂, rev-vdW-DF2) relaxed the minima and paths, which the learned potential PET-MAD-S 1.6 proposed, and the other functionals are single points at its structures. The barriers are unchecked, as we found no measured one for a metal's passage through a known opening. Against related measurements, mostly on supported sheets or bulk crystals, r²SCAN+rVV10 missed two of our marks. Taking a top under the free atom's energy plus 0.3 eV as passable, it gave 4 of 5 reported outcomes (3 of them inferred with DFT's help), but not the only one that was blocked, Au at bilayer silica. For K on graphene it gave a binding 46% (0.46 eV) stronger, and a height just over 7% lower, than those on graphite, against marks of 25% and 7%. It met our marks on 6 bond lengths in graphene's holes (1.2% off on average; 4 are EXAFS fits of N-doped carbon powders) and on adatoms' sites and magnetism (5 of 6 right, but not Co's site). The search can miss a lower path or minimum. A second one, with other random starts and twice the effort, moved 5 of 58 random cases' barriers by over 0.1 eV: one down by 0.4 eV (53%), and four up by 8 to 14%. Another learned potential led DFT to a barrier over 0.1 eV lower in 2 of 27 (by 4 to 5%), and to such a deeper minimum in 1 of 28 (by 7% of its binding). Cells about twice as large moved 10 barriers by 0.05 eV on average (1.5% of their mean, but 45% of the smallest), and their binding energies by up to 7%, though the cases that depend most on the k-mesh weren't among them. In 4 cases VASP, on the same structures, differed by up to 0.02 eV in the barrier (at most 8%) and up to 0.13 eV in the binding energy (29% of that one)."], "members": [{"member": "graphene", "note": "The highest hop stays outside the sheet, on one face, so the crossing itself is easier than the barrier. In r²SCAN+rVV10 the cell's moment is 3 μB at the upper landing and 1 at the top, so the barrier assumes that the spin changes freely on the way.", "HSE06+rVV10": 1.36, "rev-vdW-DF2": 0.97, "RPBE": 1.04}, {"member": "monolayer h-BN", "r²SCAN+rVV10": 0.51, "HSE06+rVV10": 0.6, "rev-vdW-DF2": 0.49, "RPBE": 0.44}]}, {"quantity": "the atom's binding energy in the deepest minimum that was found at the opening with the sheet's atoms in their places, from the free atom (positive where it binds), in eV", "methods_and_checks": ["Plane-wave PAW DFT in our DFT code, on a neutral, free-standing sheet. r²SCAN+rVV10 (in TaS₂ and NbS₂, rev-vdW-DF2) relaxed the minima and paths, which the learned potential PET-MAD-S 1.6 proposed, and the other functionals are single points at its structures. The barriers are unchecked, as we found no measured one for a metal's passage through a known opening. Against related measurements, mostly on supported sheets or bulk crystals, r²SCAN+rVV10 missed two of our marks. Taking a top under the free atom's energy plus 0.3 eV as passable, it gave 4 of 5 reported outcomes (3 of them inferred with DFT's help), but not the only one that was blocked, Au at bilayer silica. For K on graphene it gave a binding 46% (0.46 eV) stronger, and a height just over 7% lower, than those on graphite, against marks of 25% and 7%. It met our marks on 6 bond lengths in graphene's holes (1.2% off on average; 4 are EXAFS fits of N-doped carbon powders) and on adatoms' sites and magnetism (5 of 6 right, but not Co's site). The search can miss a lower path or minimum. A second one, with other random starts and twice the effort, moved 5 of 58 random cases' barriers by over 0.1 eV: one down by 0.4 eV (53%), and four up by 8 to 14%. Another learned potential led DFT to a barrier over 0.1 eV lower in 2 of 27 (by 4 to 5%), and to such a deeper minimum in 1 of 28 (by 7% of its binding). Cells about twice as large moved 10 barriers by 0.05 eV on average (1.5% of their mean, but 45% of the smallest), and their binding energies by up to 7%, though the cases that depend most on the k-mesh weren't among them. In 4 cases VASP, on the same structures, differed by up to 0.02 eV in the barrier (at most 8%) and up to 0.13 eV in the binding energy (29% of that one)."], "members": [{"member": "graphene", "note": "In r²SCAN+rVV10 a minimum with an atom of the sheet out of its place lies 0.43 eV deeper.", "r²SCAN+rVV10": 2.02, "HSE06+rVV10": 2.08, "rev-vdW-DF2": 2.32, "RPBE": 1.63}, {"member": "monolayer h-BN", "r²SCAN+rVV10": 1.32, "rev-vdW-DF2": 1.62, "RPBE": 0.93}]}]}